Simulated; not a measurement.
{"subject": "A step of wet etching: the Ge–F bond of [GeF₅–F]²⁻, attacked in water by water, helped by HF, with 3 further water molecules", "context": "The molecule can be a dissolved product of etching. The etchant is met in dilute HF. Clusters and etchants are crossed systematically, so this needn't be a workable etch, and one step's rate isn't a film's etch rate.", "cluster_smiles": "[F][Ge-2:1]([F])([F])([F])([F])[F:2]", "etchant_smiles": "[OH2:3].F", "numbered_atoms": "1 is the centre, 2 leaves it, and 3 or an atom like it attacks. Protons on N, O, S and halogens are free to move, so the names are of the starting forms.", "total_charge": -2, "method": {"search": "A learned potential (OrbMol-v2), with a correction for the solvent that we fitted to DFT, searched at random for the complexes, intermediates and saddles, with protons passing directly or by way of the other molecules. It kept only paths on which the named etchant breaks the named bond, though a water may bind the centre too, and which leave the cluster's other bonds whole. So an attack by another of the molecules, on another bond or on a capping group may be faster. Most of that search ran on a quicker network that we taught to copy the potential, which then refined the lowest. All structures are closed shells, so no path by way of radicals, or of the solid's own electrons and holes, was searched.", "structures_and_vibrations": "B3LYP-D4 in PySCF, in a C-PCM continuum of water with SMD's radii (but at least 2 Å for metals), then converged the lowest candidates, followed each saddle downhill to both its ends by relaxations in short steps, and gave the vibrations, by differences of its forces. Its basis is def2-SVP on H to F, and def2-TZVP on heavier atoms without the main groups' f functions, with diffuse functions on N, chalcogens and halogens. Every structure, vibration and energy here is from DFT or beyond. ", "energies": "Final energies are single points by PySCF, in the def2-TZVPD basis with density fitting, in SMD's continuum of water at 25 °C, with SMD18's radii for Br and I and at least 2 Å for each metal. Elements past Kr have def2's scalar-relativistic core potentials, and there is no other relativity, no spin–orbit coupling and no counterpoise correction. The second continuum is C-PCM, with 1.2 times the van der Waals radii (1.32 Å for H, and at least 2.4 Å for metals) and no surface tensions. The values in a vacuum are on the same structures. There most ions with two or more negative charges don't bind their last electrons, which only the basis holds in. CCSD(T) is a composite estimate of its basis limit in a vacuum, with ωB97M-V's solvation energy added: Hartree–Fock in quadruple zeta, MP2's correlation extrapolated from triple and quadruple zeta (both by PySCF), and Psi4's DLPNO-CCSD(T) less its local MP2 in triple zeta, with its normal cut-offs, but for a tight one on pairs and looser ones on triples. The bases are jun-cc-pV(n+d)Z for H, B to F and Al to Cl, cc-pwCVnZ for the d block, and aug-cc-pwCVnZ less its highest diffuse shell for the heavier p block, with core potentials from Cu on. The d block's outer cores and the heavier p block's d shells are correlated, and other cores are frozen. On 14 small reactions of ours, the local approximation was 0.014 eV (0.6% of their mean size) from canonical CCSD(T) on average, and at most 0.04 eV (3%), and bound every complex a little too weakly.", "charges_and_bond_orders": "Charges, Wiberg's bond orders (both in intrinsic atomic orbitals) and frontier levels are ωB97M-V's in SMD. Atoms are numbered by their lines in that point's own structure, and angles are in degrees.", "free_energies": "A free energy adds to each method's energy the zero-point and thermal terms of a rigid rotor and harmonic oscillator, with Grimme's free-rotor entropy for soft modes, at 1 mol/L. Each state is the lowest arrangement that was found for it, with no symmetry number or entropy of conformers, so values are for one bond. Changes of conformer and of hydrogen bonds, the moves of protons away from an intermediate's centre or within the reactants' and products' complexes, and a metal's uptake of water are all taken to be fast.", "barriers_and_rates": "The barrier is the largest rise in free energy along the path, from the separate reactants, their complex, or any intermediate that is reached before that rise's top. B3LYP-D4, with estimated thermal terms, judges which minima off the path are so reached. But where such a minimum seemed deep enough to raise the barrier, and its way in lay within about 30 kJ/mol of that top, ωB97M-V at 25 °C settles it for all methods. Every method's barrier is along the path that is lowest by ωB97M-V, which needn't be its own lowest. Rates are Eyring's, with no tunnelling or recrossing. The continuum is that of pure water at 25 °C at every temperature, which is a rough stand-in for a hot or concentrated bath, and its own entropy is counted in the energy. Bringing molecules together costs a gas's entropy here, so a barrier from the separate reactants probably grows too fast with temperature, by roughly 15 kJ/mol in 100 K, and these rates give no reliable activation energy."}, "known_errors": "These calculations missed their check against measurements, in every method. On 31 measured rates of molecules in water, ωB97M-V's barriers are 13 kJ/mol (17%) off on average, which is over a hundredfold in rate. It orders 49 of 53 clearly different pairs of molecules' rates rightly, but its differences are about as far off as the measured ones are large. Against 19 etch rates of Si, Ge and their compounds, each taken as one site's barrier, it's 27 kJ/mol (30%) off, and orders only 16 of 21 clear pairs rightly, so it doesn't predict selectivities. Its 22 activation energies are 30 kJ/mol (51%) too low on average. No molecule tested an oxidation, fluoride's attack on Si, or any bond of Si or Ge but Si–O, and nothing tested HfO₂, ZrO₂, a low-k film or any III–V compound but AlN. Water's own path also runs in such a bath, so a barrier above water's doesn't mean that this etchant slows the step. In our own tests, three new searches in place of the one, with an earlier and less thorough way of following them up, moved 102 barriers by 4 kJ/mol (6%) on average, 13 of them by over 10, and by at most 26. Converging and vibrating the structures again in a triple-zeta basis on every atom moved 21 smaller cases' barriers by 1.2 kJ/mol (1.4%) on average, and by at most 4. The forces leave out the grid's response. Adding it, on a finer grid, moved 34 structures' free energies by 0.3 kJ/mol on average (0.4% of a typical barrier), and by at most 3.", "separate_reactants": {"about": "The zero of every level is the cluster alone at 1 mol/L, and the etchant together with its waters at 1 mol/L, each in the continuum.", "cluster": {"centre": "Ge2", "centre's_charge": 1.89, "centre's_neighbours": [{"atoms": "Ge2–F7", "group": "F, which leaves", "length_ang": 1.834, "bond_order": 0.51, "charge": -0.65, "hydrogen_bonds_accepted": 0}, {"atoms": "Ge2–F1", "group": "F", "length_ang": 1.834, "bond_order": 0.51, "charge": -0.65, "hydrogen_bonds_accepted": 0, "angle_from_the_leaving_atom": 90}, {"atoms": "Ge2–F3", "group": "F", "length_ang": 1.835, "bond_order": 0.51, "charge": -0.65, "hydrogen_bonds_accepted": 0, "angle_from_the_leaving_atom": 180}, {"atoms": "Ge2–F4", "group": "F", "length_ang": 1.834, "bond_order": 0.51, "charge": -0.65, "hydrogen_bonds_accepted": 0, "angle_from_the_leaving_atom": 90}, {"atoms": "Ge2–F5", "group": "F", "length_ang": 1.834, "bond_order": 0.51, "charge": -0.65, "hydrogen_bonds_accepted": 0, "angle_from_the_leaving_atom": 90}, {"atoms": "Ge2–F6", "group": "F", "length_ang": 1.834, "bond_order": 0.51, "charge": -0.65, "hydrogen_bonds_accepted": 0, "angle_from_the_leaving_atom": 90}], "highest_filled_eV": -11.81, "lowest_empty_eV": 0.972}, "etchant_with_its_waters": {"molecules": "HF + 4 H₂O", "highest_filled_eV": -11.544, "imaginary_modes_counted_as_real_per_cm": ["13i"]}}, "mechanism": "dissociative: the bond breaks before the new group binds", "lowest_path_found": [{"point": "the reactants' complex", "molecules": "GeF₆²⁻ + HF + 4 H₂O", "free_energy_at_25_C_kJ_per_mol": {"ωB97M-V": 10.8, "PBE0-D3(BJ)": 8.2, "r²SCAN-D4": 2.0, "LC-ωPBE-D3(BJ)": 16.5, "ωB97M-V in C-PCM": 10.4}, "energy_without_thermal_terms_by_ωB97M-V_kJ_per_mol": -50.9, "centre": "Ge2", "centre's_charge": 1.9, "centre's_neighbours": [{"atoms": "Ge2–F7", "group": "F, which leaves", "length_ang": 1.847, "bond_order": 0.48, "charge": -0.6, "hydrogen_bonds_accepted": 1}, {"atoms": "Ge2–F1", "group": "F", "length_ang": 1.82, "bond_order": 0.53, "charge": -0.64, "hydrogen_bonds_accepted": 0, "angle_from_the_leaving_atom": 90}, {"atoms": "Ge2–F3", "group": "F", "length_ang": 1.82, "bond_order": 0.53, "charge": -0.64, "hydrogen_bonds_accepted": 0, "angle_from_the_leaving_atom": 179}, {"atoms": "Ge2–F4", "group": "F", "length_ang": 1.842, "bond_order": 0.49, "charge": -0.61, "hydrogen_bonds_accepted": 1, "angle_from_the_leaving_atom": 89}, {"atoms": "Ge2–F5", "group": "F", "length_ang": 1.843, "bond_order": 0.49, "charge": -0.61, "hydrogen_bonds_accepted": 1, "angle_from_the_leaving_atom": 89}, {"atoms": "Ge2–F6", "group": "F", "length_ang": 1.821, "bond_order": 0.53, "charge": -0.64, "hydrogen_bonds_accepted": 0, "angle_from_the_leaving_atom": 90}]}, {"point": "saddle 1", "what": "Between the two ends of its descents, Ge2–F7 breaks and H15 moves from F9 to F7.", "unstable_mode_per_cm": "64i", "that_mode_mostly_changes": ["Ge2–F7"], "free_energy_at_25_C_kJ_per_mol": {"ωB97M-V": 82.6, "PBE0-D3(BJ)": 79.0, "r²SCAN-D4": 76.9, "LC-ωPBE-D3(BJ)": 87.4, "ωB97M-V in C-PCM": 88.3}, "energy_without_thermal_terms_by_ωB97M-V_kJ_per_mol": 31.1, "centre": "Ge2", "centre's_charge": 1.96, "centre's_neighbours": [{"atoms": "Ge2–F7", "group": "FH, which leaves", "length_ang": 3.236, "bond_order": 0.03, "charge": -0.59, "hydrogen_bonds_accepted": 1}, {"atoms": "Ge2–F1", "group": "F", "length_ang": 1.805, "bond_order": 0.55, "charge": -0.58, "hydrogen_bonds_accepted": 1, "angle_from_the_leaving_atom": 81}, {"atoms": "Ge2–F3", "group": "F", "length_ang": 1.766, "bond_order": 0.62, "charge": -0.58, "hydrogen_bonds_accepted": 0, "angle_from_the_leaving_atom": 68}, {"atoms": "Ge2–F4", "group": "F", "length_ang": 1.807, "bond_order": 0.55, "charge": -0.59, "hydrogen_bonds_accepted": 1, "angle_from_the_leaving_atom": 91}, {"atoms": "Ge2–F5", "group": "F", "length_ang": 1.773, "bond_order": 0.6, "charge": -0.56, "hydrogen_bonds_accepted": 1, "angle_from_the_leaving_atom": 71}, {"atoms": "Ge2–F6", "group": "F", "length_ang": 1.758, "bond_order": 0.62, "charge": -0.58, "hydrogen_bonds_accepted": 0, "angle_from_the_leaving_atom": 175}], "other_changing_bonds": [{"atoms": "F7–H15", "length_ang": 1.081, "bond_order": 0.47}, {"atoms": "F9–H15", "length_ang": 1.216, "bond_order": 0.35}]}, {"point": "intermediate 1", "what": "an intermediate with the bond broken and nothing in its place", "molecules": "GeF₅⁻ + HF₂⁻ + 4 H₂O", "free_energy_at_25_C_kJ_per_mol": {"ωB97M-V": 75.2, "PBE0-D3(BJ)": 68.7, "r²SCAN-D4": 70.5, "LC-ωPBE-D3(BJ)": 77.7, "ωB97M-V in C-PCM": 80.8}, "energy_without_thermal_terms_by_ωB97M-V_kJ_per_mol": 27.7, "centre": "Ge2", "centre's_charge": 1.98, "centre's_neighbours": [{"atoms": "Ge2–F7", "group": "FH, which leaves", "length_ang": 5.928, "bond_order": 0, "charge": -0.61, "hydrogen_bonds_accepted": 1}, {"atoms": "Ge2–F1", "group": "F", "length_ang": 1.761, "bond_order": 0.62, "charge": -0.57, "hydrogen_bonds_accepted": 0, "angle_from_the_leaving_atom": 116}, {"atoms": "Ge2–F3", "group": "F", "length_ang": 1.822, "bond_order": 0.52, "charge": -0.57, "hydrogen_bonds_accepted": 2, "angle_from_the_leaving_atom": 27}, {"atoms": "Ge2–F4", "group": "F", "length_ang": 1.76, "bond_order": 0.62, "charge": -0.57, "hydrogen_bonds_accepted": 0, "angle_from_the_leaving_atom": 79}, {"atoms": "Ge2–F5", "group": "F", "length_ang": 1.792, "bond_order": 0.58, "charge": -0.6, "hydrogen_bonds_accepted": 0, "angle_from_the_leaving_atom": 152}, {"atoms": "Ge2–F6", "group": "F", "length_ang": 1.77, "bond_order": 0.6, "charge": -0.56, "hydrogen_bonds_accepted": 1, "angle_from_the_leaving_atom": 73}]}, {"point": "held point 1", "what": "No lower saddle was found for this part, in which Ge2–O12 forms. In its place this is the structure relaxed with Ge2–O12 held apart, from which DFT falls to the bonded side when it's let go.", "force_left_on_that_bond_eV_per_ang": 0.02, "free_energy_at_25_C_kJ_per_mol": {"ωB97M-V": 81.3, "PBE0-D3(BJ)": 76.7, "r²SCAN-D4": 76.0, "LC-ωPBE-D3(BJ)": 85.6, "ωB97M-V in C-PCM": 86.6}, "energy_without_thermal_terms_by_ωB97M-V_kJ_per_mol": 31.0, "centre": "Ge2", "centre's_charge": 1.96, "centre's_neighbours": [{"atoms": "Ge2–F7", "group": "FH, which leaves", "length_ang": 5.685, "bond_order": 0, "charge": -0.61, "hydrogen_bonds_accepted": 1}, {"atoms": "Ge2–F1", "group": "F", "length_ang": 1.805, "bond_order": 0.55, "charge": -0.58, "hydrogen_bonds_accepted": 1, "angle_from_the_leaving_atom": 86}, {"atoms": "Ge2–F3", "group": "F", "length_ang": 1.776, "bond_order": 0.59, "charge": -0.56, "hydrogen_bonds_accepted": 1, "angle_from_the_leaving_atom": 25}, {"atoms": "Ge2–F4", "group": "F", "length_ang": 1.766, "bond_order": 0.62, "charge": -0.58, "hydrogen_bonds_accepted": 0, "angle_from_the_leaving_atom": 112}, {"atoms": "Ge2–F5", "group": "F", "length_ang": 1.806, "bond_order": 0.55, "charge": -0.58, "hydrogen_bonds_accepted": 1, "angle_from_the_leaving_atom": 88}, {"atoms": "Ge2–F6", "group": "F", "length_ang": 1.756, "bond_order": 0.62, "charge": -0.58, "hydrogen_bonds_accepted": 0, "angle_from_the_leaving_atom": 136}, {"atoms": "Ge2–O12", "group": "OH₂", "length_ang": 3.459, "bond_order": 0, "charge": -0.86, "hydrogen_bonds_accepted": 0, "angle_from_the_leaving_atom": 46}]}, {"point": "the products' complex", "molecules": "GeH₂OF₅⁻ + HF₂⁻ + 3 H₂O", "free_energy_at_25_C_kJ_per_mol": {"ωB97M-V": 26.2, "PBE0-D3(BJ)": 23.1, "r²SCAN-D4": 15.7, "LC-ωPBE-D3(BJ)": 29.7, "ωB97M-V in C-PCM": 25.2}, "energy_without_thermal_terms_by_ωB97M-V_kJ_per_mol": -34.2, "centre": "Ge2", "centre's_charge": 1.88, "centre's_neighbours": [{"atoms": "Ge2–F7", "group": "FH, which leaves", "length_ang": 4.864, "bond_order": 0, "charge": -0.61, "hydrogen_bonds_accepted": 1}, {"atoms": "Ge2–F1", "group": "F", "length_ang": 1.839, "bond_order": 0.49, "charge": -0.61, "hydrogen_bonds_accepted": 1}, {"atoms": "Ge2–F3", "group": "F", "length_ang": 1.813, "bond_order": 0.54, "charge": -0.63, "hydrogen_bonds_accepted": 0}, {"atoms": "Ge2–F4", "group": "F", "length_ang": 1.815, "bond_order": 0.53, "charge": -0.63, "hydrogen_bonds_accepted": 0}, {"atoms": "Ge2–F5", "group": "F", "length_ang": 1.838, "bond_order": 0.49, "charge": -0.6, "hydrogen_bonds_accepted": 1}, {"atoms": "Ge2–F6", "group": "F", "length_ang": 1.816, "bond_order": 0.53, "charge": -0.63, "hydrogen_bonds_accepted": 0}, {"atoms": "Ge2–O12", "group": "OH₂", "length_ang": 1.949, "bond_order": 0.46, "charge": -0.71, "hydrogen_bonds_accepted": 0}]}], "barrier": {"at_25_C_kJ_per_mol": {"ωB97M-V": 82.6, "PBE0-D3(BJ)": 79.0, "r²SCAN-D4": 76.9, "LC-ωPBE-D3(BJ)": 87.4, "ωB97M-V in C-PCM": 88.3}, "range_over_the_methods_kJ_per_mol": 11.4, "that_range_as_percent_of_ωB97M-V's_barrier": 14, "by_ωB97M-V_it_runs": "from the separate reactants to saddle 1", "its_parts_by_ωB97M-V_kJ_per_mol": {"energy_in_a_vacuum": -233.4, "the_continuum": 264.5, "zero_point_energy": 2.6, "thermal_enthalpy": 2.9, "minus_T_times_entropy": 45.9}, "the_same_rise_by_the_structures'_B3LYP-D4_kJ_per_mol": 87.9}, "rates": [{"celsius": 25, "barrier_by_ωB97M-V_kJ_per_mol": 82.6, "log10_of_the_rate_per_second_with_1_mol_per_L_of_etchant": {"ωB97M-V": -1.7, "PBE0-D3(BJ)": -1.0, "r²SCAN-D4": -0.7, "LC-ωPBE-D3(BJ)": -2.5, "ωB97M-V in C-PCM": -2.7}, "log10_of_the_dilute_rate_constant_from_the_separate_reactants_by_ωB97M-V_L_per_mol_s": -1.7}, {"celsius": 80, "barrier_by_ωB97M-V_kJ_per_mol": 92.2, "log10_of_the_rate_per_second_with_1_mol_per_L_of_etchant": {"ωB97M-V": -0.8, "PBE0-D3(BJ)": -0.2, "r²SCAN-D4": 0.1, "LC-ωPBE-D3(BJ)": -1.5, "ωB97M-V in C-PCM": -1.6}}], "another_path": {"mechanism": "dissociative: the bond breaks before the new group binds", "points": ["the reactants' complex", {"point": "saddle 2", "what": "Between the two ends of its descents, Ge2–F7 breaks.", "unstable_mode_per_cm": "66i", "that_mode_mostly_changes": ["Ge2–F7"], "free_energy_at_25_C_kJ_per_mol": {"ωB97M-V": 82.8, "PBE0-D3(BJ)": 78.6, "r²SCAN-D4": 77.9, "LC-ωPBE-D3(BJ)": 86.3, "ωB97M-V in C-PCM": 87.5}, "energy_without_thermal_terms_by_ωB97M-V_kJ_per_mol": 34.0, "centre": "Ge2", "centre's_charge": 1.96, "centre's_neighbours": [{"atoms": "Ge2–F7", "group": "F, which leaves", "length_ang": 3.272, "bond_order": 0, "charge": -0.61, "hydrogen_bonds_accepted": 3}, {"atoms": "Ge2–F1", "group": "F", "length_ang": 1.766, "bond_order": 0.61, "charge": -0.57, "hydrogen_bonds_accepted": 0, "angle_from_the_leaving_atom": 69}, {"atoms": "Ge2–F3", "group": "F", "length_ang": 1.808, "bond_order": 0.55, "charge": -0.59, "hydrogen_bonds_accepted": 1, "angle_from_the_leaving_atom": 89}, {"atoms": "Ge2–F4", "group": "F", "length_ang": 1.766, "bond_order": 0.62, "charge": -0.58, "hydrogen_bonds_accepted": 0, "angle_from_the_leaving_atom": 68}, {"atoms": "Ge2–F5", "group": "F", "length_ang": 1.76, "bond_order": 0.61, "charge": -0.58, "hydrogen_bonds_accepted": 0, "angle_from_the_leaving_atom": 178}, {"atoms": "Ge2–F6", "group": "F", "length_ang": 1.81, "bond_order": 0.55, "charge": -0.58, "hydrogen_bonds_accepted": 1, "angle_from_the_leaving_atom": 86}]}, {"point": "intermediate 2", "what": "an intermediate with the bond broken and nothing in its place", "molecules": "GeF₅⁻ + HF₂⁻ + 4 H₂O", "free_energy_at_25_C_kJ_per_mol": {"ωB97M-V": 76.2, "PBE0-D3(BJ)": 69.7, "r²SCAN-D4": 71.4, "LC-ωPBE-D3(BJ)": 78.9, "ωB97M-V in C-PCM": 82.8}, "energy_without_thermal_terms_by_ωB97M-V_kJ_per_mol": 26.7, "centre": "Ge2", "centre's_charge": 1.97, "centre's_neighbours": [{"atoms": "Ge2–F7", "group": "F, which leaves", "length_ang": 4.408, "bond_order": 0, "charge": -0.63, "hydrogen_bonds_accepted": 3}, {"atoms": "Ge2–F1", "group": "F", "length_ang": 1.761, "bond_order": 0.62, "charge": -0.57, "hydrogen_bonds_accepted": 0, "angle_from_the_leaving_atom": 52}, {"atoms": "Ge2–F3", "group": "F", "length_ang": 1.806, "bond_order": 0.55, "charge": -0.59, "hydrogen_bonds_accepted": 1, "angle_from_the_leaving_atom": 77}, {"atoms": "Ge2–F4", "group": "F", "length_ang": 1.77, "bond_order": 0.6, "charge": -0.56, "hydrogen_bonds_accepted": 1, "angle_from_the_leaving_atom": 73}, {"atoms": "Ge2–F5", "group": "F", "length_ang": 1.808, "bond_order": 0.55, "charge": -0.58, "hydrogen_bonds_accepted": 1, "angle_from_the_leaving_atom": 101}, {"atoms": "Ge2–F6", "group": "F", "length_ang": 1.758, "bond_order": 0.63, "charge": -0.57, "hydrogen_bonds_accepted": 0, "angle_from_the_leaving_atom": 165}]}, {"point": "saddle 3", "what": "Between the two ends of its descents, Ge2–O11 forms.", "unstable_mode_per_cm": "78i", "that_mode_mostly_changes": ["Ge2–O11"], "free_energy_at_25_C_kJ_per_mol": {"ωB97M-V": 85.5, "PBE0-D3(BJ)": 79.7, "r²SCAN-D4": 80.1, "LC-ωPBE-D3(BJ)": 87.8, "ωB97M-V in C-PCM": 84.6}, "energy_without_thermal_terms_by_ωB97M-V_kJ_per_mol": 37.7, "centre": "Ge2", "centre's_charge": 1.96, "centre's_neighbours": [{"atoms": "Ge2–F7", "group": "F, which leaves", "length_ang": 5.126, "bond_order": 0, "charge": -0.65, "hydrogen_bonds_accepted": 2}, {"atoms": "Ge2–F1", "group": "F", "length_ang": 1.811, "bond_order": 0.55, "charge": -0.59, "hydrogen_bonds_accepted": 1, "angle_from_the_leaving_atom": 59}, {"atoms": "Ge2–F3", "group": "F", "length_ang": 1.759, "bond_order": 0.62, "charge": -0.58, "hydrogen_bonds_accepted": 0, "angle_from_the_leaving_atom": 126}, {"atoms": "Ge2–F4", "group": "F", "length_ang": 1.767, "bond_order": 0.61, "charge": -0.57, "hydrogen_bonds_accepted": 0, "angle_from_the_leaving_atom": 35}, {"atoms": "Ge2–F5", "group": "F", "length_ang": 1.768, "bond_order": 0.61, "charge": -0.58, "hydrogen_bonds_accepted": 0, "angle_from_the_leaving_atom": 113}, {"atoms": "Ge2–F6", "group": "F", "length_ang": 1.807, "bond_order": 0.55, "charge": -0.59, "hydrogen_bonds_accepted": 1, "angle_from_the_leaving_atom": 116}, {"atoms": "Ge2–O11", "group": "OH₂", "length_ang": 3.297, "bond_order": 0.03, "charge": -0.78, "hydrogen_bonds_accepted": 1, "angle_from_the_leaving_atom": 54}]}, "the products' complex"], "barrier_at_25_C_kJ_per_mol": {"ωB97M-V": 85.5, "PBE0-D3(BJ)": 79.7, "r²SCAN-D4": 80.1, "LC-ωPBE-D3(BJ)": 87.8, "ωB97M-V in C-PCM": 87.5}}, "net_reaction": {"about": "That bond's reaction with the neutral reagent, between separate molecules in the continuum with no explicit water, each at 1 mol/L but for water, which is pure. Against eight measured equilibria, ωB97M-V's net reactions are 28 kJ/mol (109%) too favourable for the four in which HF replaces a borate's OH, and 6 (47%) off on average for the rest. Against the NBS tables (Wagman et al., J. Phys. Chem. Ref. Data 11, Suppl. 2, 1982), ωB97M-V in SMD hydrates a lone HF 14 kJ/mol (43%) too weakly, and a water 4 kJ/mol (16%) too strongly, which by itself makes the side with HF too high.", "smiles": "O + [F][Ge-2]([F])([F])([F])([F])[F] >> F + [OH][Ge-2]([F])([F])([F])([F])[F]", "free_energy_at_25_C_kJ_per_mol": {"ωB97M-V": 54.4, "PBE0-D3(BJ)": 54.1, "r²SCAN-D4": 56.9, "LC-ωPBE-D3(BJ)": 55.6, "CCSD(T)": 52.8, "ωB97M-V in C-PCM": 57.8}, "energy_without_thermal_terms_by_ωB97M-V_kJ_per_mol": 63.3}, "starts_in_the_search": 8596, "doubts": ["With a charge of -2, the continuum's errors are likely to be much larger than usual."], "series": ["[MF₅–F]²⁻, in which what changes is the element M", "[GeF₅–F]²⁻ with each etchant"], "structures_ang": {"the separate cluster": ["F 0.625 0.496 -1.652", "Ge 0.000 0.000 0.000", "F -1.035 -1.297 -0.783", "F -0.625 -0.496 1.652", "F 1.379 -1.198 0.163", "F -1.380 1.198 -0.163", "F 1.035 1.297 0.783"], "the reactants' complex": ["F -3.457 1.408 -0.876", "Ge -1.891 1.788 -0.030", "F -2.779 2.628 1.317", "F -0.288 2.131 0.811", "F -2.005 0.191 0.883", "F -1.736 3.350 -0.953", "F -0.966 0.915 -1.370", "O 1.060 -0.732 -1.907", "F 3.054 0.092 -0.893", "O 0.493 -2.937 -0.502", "O -0.012 -1.476 1.719", "O 1.839 0.585 1.548", "H 2.178 -0.269 -1.353", "H 0.322 -0.113 -1.697", "H 0.827 -1.587 -1.444", "H -0.327 -3.376 -0.773", "H 0.270 -2.466 0.348", "H 0.735 -0.830 1.716", "H -0.778 -0.924 1.454", "H 1.115 1.189 1.279", "H 2.349 0.435 0.725"], "saddle 1": ["F -1.031 -2.181 -1.609", "Ge -1.710 -0.511 -1.531", "F -2.967 -1.105 -0.442", "F -2.290 1.173 -1.223", "F -0.050 0.106 -1.446", "F -2.268 -0.527 -3.198", "F -0.650 -0.753 1.517", "O -1.374 1.860 1.388", "F 1.596 -1.227 1.524", "O 1.518 -2.951 -0.592", "O 1.191 2.997 1.165", "O 2.394 0.770 -0.085", "H -1.772 1.862 0.499", "H -1.109 0.921 1.508", "H 0.408 -0.973 1.532", "H 0.660 -2.704 -0.981", "H 1.601 -2.359 0.187", "H 0.273 2.654 1.252", "H 1.675 2.253 0.742", "H 1.704 0.653 -0.760", "H 2.200 0.042 0.552"], "intermediate 1": ["F 2.642 -2.565 -1.609", "Ge 2.235 -0.877 -1.318", "F 0.539 -1.383 -0.886", "F 1.585 0.105 -2.626", "F 3.904 -0.365 -1.719", "F 2.411 -0.214 0.314", "F -3.233 0.171 0.720", "O -1.740 0.151 -1.572", "F -1.612 0.179 2.351", "O -0.259 -2.101 1.762", "O -0.420 2.567 -0.937", "O 0.515 1.599 1.528", "H -0.988 -0.434 -1.364", "H -2.314 0.112 -0.777", "H -2.487 0.182 1.492", "H 0.057 -1.908 0.861", "H -0.753 -1.292 2.018", "H -0.074 2.291 -0.059", "H -0.903 1.769 -1.247", "H 1.152 0.934 1.213", "H -0.256 1.078 1.854"], "held point 1": ["F 1.830 1.494 1.756", "Ge 1.328 1.987 0.094", "F 1.345 0.268 -0.351", "F 0.182 3.123 0.811", "F 0.626 2.354 -1.528", "F 2.864 2.758 -0.269", "F -0.854 -3.241 -0.382", "O 1.255 -1.093 2.812", "F -0.957 -1.964 1.520", "O -0.018 -1.417 -2.210", "O -1.711 0.790 -1.975", "O -1.729 0.565 0.867", "H 0.462 -1.415 2.326", "H 1.439 -0.217 2.429", "H -0.901 -2.647 0.526", "H 0.613 -0.903 -1.677", "H -0.330 -2.119 -1.596", "H -1.007 1.463 -1.963", "H -1.217 -0.047 -2.144", "H -1.764 0.616 -0.112", "H -1.455 -0.356 1.068"], "the products' complex": ["F 0.322 -1.138 -1.108", "Ge 0.607 0.540 -1.807", "F 1.308 -0.198 -3.307", "F -1.072 0.535 -2.496", "F 2.261 0.557 -1.005", "F 0.892 2.215 -2.447", "F -3.501 -0.199 0.691", "O -1.326 -1.830 0.983", "F -2.543 1.800 0.095", "O 2.915 -0.774 1.267", "O 0.394 0.061 2.049", "O -0.081 1.339 -0.168", "H -0.812 -1.658 0.167", "H -2.142 -1.294 0.877", "H -3.065 0.749 0.409", "H 2.743 -0.368 0.389", "H 2.960 -1.728 1.098", "H 1.296 -0.310 1.895", "H -0.224 -0.683 1.853", "H 0.144 0.856 0.702", "H -1.079 1.529 -0.137"], "saddle 2": ["F 0.629 -1.239 -1.707", "Ge 1.002 0.461 -2.005", "F -0.232 0.467 -3.326", "F 0.384 2.023 -1.459", "F 2.343 0.650 -3.129", "F 2.100 0.433 -0.566", "F -1.435 0.130 0.154", "O 1.004 1.125 3.209", "F -1.136 1.906 1.600", "O -2.818 0.243 -2.133", "O 1.830 -1.119 1.738", "O -0.712 -2.123 1.315", "H 1.322 0.323 2.734", "H 0.253 1.438 2.667", "H -1.274 1.105 0.928", "H -2.073 0.327 -2.752", "H -2.368 0.206 -1.257", "H 1.993 -0.647 0.899", "H 0.958 -1.560 1.598", "H -0.742 -2.833 0.657", "H -1.028 -1.314 0.837"], "intermediate 2": ["F -0.059 -1.749 -1.323", "Ge -0.973 -0.445 -2.074", "F -2.496 -1.136 -1.394", "F -1.324 1.086 -1.258", "F 0.571 0.262 -2.696", "F -1.575 -0.643 -3.714", "F 0.030 -0.956 2.187", "O -0.832 1.492 1.544", "F 2.096 -1.286 1.230", "O -2.280 -2.063 1.311", "O 1.592 2.739 0.832", "O 2.569 0.593 -0.698", "H -1.147 1.373 0.632", "H -0.523 0.593 1.811", "H 1.132 -1.141 1.674", "H -2.383 -1.756 0.393", "H -1.424 -1.679 1.605", "H 0.739 2.355 1.136", "H 1.974 2.029 0.269", "H 1.919 0.460 -1.412", "H 2.394 -0.128 -0.055"], "saddle 3": ["F 0.142 -2.261 -1.826", "Ge 0.891 -0.640 -2.124", "F 0.692 -0.753 -3.868", "F -0.518 0.100 -1.356", "F 2.447 -1.304 -1.613", "F 1.655 0.996 -2.203", "F -2.791 -1.228 1.394", "O -0.472 -2.442 0.930", "F -2.711 1.055 1.384", "O 0.711 3.223 -0.686", "O 1.282 -0.357 1.138", "O -0.166 1.941 1.612", "H -0.391 -2.530 -0.037", "H -1.350 -2.013 1.078", "H -2.753 -0.074 1.388", "H 0.364 2.793 0.133", "H 1.019 2.477 -1.231", "H 2.013 -0.605 1.723", "H 0.674 -1.140 1.131", "H 0.363 1.115 1.508", "H -1.101 1.645 1.526"]}, "run_times": ["search by a learned potential (OrbMol-v2) plus a model of solvation, 2 runs (14 to 21 atoms): 386 to 1,432 s each on 16 vCPUs (AMD EPYC).", "convergence of saddles, with the descents to their ends, by B3LYP-D4 in C-PCM water, in PySCF, 5 runs (21 atoms): 411 to 808 s each on 8 vCPUs (AMD EPYC, Intel Xeon).", "relaxation of the lowest candidates by B3LYP-D4 in C-PCM water, in PySCF, 6 runs (21 atoms): 39 to 663 s each on 8 vCPUs (AMD EPYC, Intel Xeon).", "vibrations by B3LYP-D4 in C-PCM water, in PySCF, 8 runs (21 atoms): 451 to 725 s each on 16 vCPUs (AMD EPYC, Intel Xeon).", "def2-TZVPD single points in PySCF, in four functionals in SMD water, and in ωB97M-V also in C-PCM and a vacuum, 14 runs (2 to 21 atoms): 11 to 1,029 s each on 4 vCPUs (AMD EPYC, Intel Xeon).", "search by a learned potential (OrbMol-v2) plus a model of solvation, 4 runs (2 to 8 atoms): 10 to 23 s each on 4 vCPUs (AMD EPYC).", "relaxation of the lowest candidates by B3LYP-D4 in C-PCM water, in PySCF, 5 runs (2 to 14 atoms): 12 to 144 s each on 4 vCPUs (AMD EPYC, Intel Xeon).", "vibrations by B3LYP-D4 in C-PCM water, in PySCF, 5 runs (2 to 14 atoms): 7 to 233 s each on 4 vCPUs (AMD EPYC, Intel Xeon)."]}